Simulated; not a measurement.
{"formula": "KAg2InCl6", "space_group": "R3", "property": "relaxed structure and formation energy", "method": {"name": "r²SCAN+rVV10", "program": "dft"}, "notes": ["A learned potential took the relaxation's first steps, and DFT finished it. No distortion of lower symmetry was looked for, except any that an order of spins or orbitals brings, so the crystal may be unstable against one.", "The hull is built from a list of measured and predicted phases of these elements, in the same method. Most of those were relaxed by a learned potential and then loosely by DFT, which in a few left the potential's cell as it was.", "In our tests the cohesive energies of 22 transition metals missed by 0.4 eV per atom on average, and a compound carries its elements' errors in proportion.", "A label such as Ag1 counts that element's sites, in the structure's order.", "The formation energy is relative to bcc K, fcc Ag, fcc In and Cl₂ molecules.", "Our list of phases has no other structure of this formula, so none was compared.", "r²SCAN+rVV10 puts Cu's and Ag's filled d levels too high, so such a compound's gap is typically 1 to 2 eV too narrow, and can close."], "values": {"formation_energy_eV_per_atom": -1.3, "energy_above_hull_meV_per_atom": 35, "cohesive_energy_eV_per_atom": 3.08, "band_gap_eV": 2.23, "gap_is_direct": true, "least_direct_gap_eV": 2.23, "density_g_per_cm3": 3.77, "volume_Å3_per_atom": 25.63, "magnetic_order": "none", "dimensions_of_bonding": 3, "is_polar": true, "nearest_neighbours_Å": {"In–Cl": 2.53, "Ag–Cl": 2.68, "K–Cl": 2.98}, "neighbours": {"K": "6 Cl (3 at 2.98 and 3 at 3.15 Å) [KCl₆ octahedron, angles 81 to 104°]", "Ag1": "6 Cl (3 at 2.68 and 3 at 2.80 Å) [AgCl₆ octahedron, angles 78 to 96°]", "Ag2": "6 Cl (3 at 2.68 and 3 at 2.87 Å) [AgCl₆ octahedron, angles 74 to 100°]", "In": "6 Cl (3 at 2.53 and 3 at 2.54 Å) [InCl₆ octahedron, angles 85 to 96°]", "Cl1": "1 In at 2.54 Å, 2 Ag at 2.68 and 2.80 Å and 1 K at 3.15 Å", "Cl2": "1 In at 2.53 Å, 2 Ag at 2.68 and 2.87 Å and 1 K at 2.98 Å"}, "shortest_distances_of_other_pairs_Å": {"K–Ag": 3.55, "Ag–In": 3.65}, "lowest_mixture_of_other_formulas": [{"formula": "K2AgInCl6", "space_group": "P2_1/c", "share_of_atoms": 0.5, "formation_energy_eV_per_atom": -1.681, "structure_is_from": "Alexandria"}, {"formula": "AgCl", "space_group": "Fm-3m", "share_of_atoms": 0.3, "formation_energy_eV_per_atom": -0.673, "structure_is_from": "the Materials Project"}, {"formula": "InCl3", "space_group": "C2/m", "share_of_atoms": 0.2, "formation_energy_eV_per_atom": -1.461, "structure_is_by_analogy": true}], "energy_above_that_mixture_meV_per_atom": 35}, "structure": {"cell": {"a": 6.871, "c": 18.81}, "sites": [["K", "3a", 0, 0, 0], ["Ag", "3a", 0, 0, 0.189], ["Ag", "3a", 0, 0, 0.7111], ["In", "3a", 0, 0, 0.5173], ["Cl", "9b", 0.0236, 0.3569, 0.1103], ["Cl", "9b", 0.0725, 0.7163, 0.2677]], "relaxed_in": "r²SCAN+rVV10", "before_relaxation": {"source": "a calculated one from the Alexandria database", "space_group": "R3", "cell": {"a": 7.023, "c": 19.168}, "sites": [["K", "3a", 0, 0, 0], ["Ag", "3a", 0, 0, 0.1954], ["Ag", "3a", 0, 0, 0.714], ["In", "3a", 0, 0, 0.5171], ["Cl", "9b", 0.0238, 0.3566, 0.1122], ["Cl", "9b", 0.0748, 0.7131, 0.2678]]}}, "notes_on_the_results": {"notes": ["Through its 6 Cl, Ag1 shares edges with 3 In, and corners with 6 Ag (Ag–Cl–Ag 123 to 147°). Through its 6 Cl, Ag2 shares a face with 1 In, and corners with 6 Ag (Ag–Cl–Ag 123 to 147°) and 3 In. Through its 6 Cl, In shares a face with 1 Ag, edges with 3 Ag, and corners with 3 Ag. That count leaves out K.", "No moments survive from a start with parallel spins.", "The band gap is direct, at Γ. The valence bands are as high at the zone-boundary point k = (0, 0.5, 1), to within 0.01 eV. Here k is in the reciprocal axes of the conventional cell."], "on_the_method": {"known_error": "On compounds with a large volume per atom in our tests, it missed measured formation enthalpies by 0.06 eV per atom and volumes by 1.7% on average. Its competing phases and elements may have used any of our builds. Put on one zero, their energies agreed within 0.13 meV per atom in nine of ten, but about one magnetic run in fifty ended in another state."}}, "run_times": {"relaxation_and_ground_state": ["The learned potential PET-MAD, first guess at the structure, which DFT may not use (10 atoms): 13 s on 4 vCPUs (Intel Xeon).", "r²SCAN+rVV10 single point, 2 runs (10 atoms): 25 s (50 k-points, spin-polarised) and 25 s (196 k-points) on 4 vCPUs (Intel Xeon).", "r²SCAN+rVV10 relaxation (10 atoms, 50 k-points, 6 steps): 7 s on 16 vCPUs (Intel Xeon).", "r²SCAN+rVV10 single point with band energies, 2 runs (10 atoms, 50 k-points): 15 s (bands at 10 k-points) and 34 s (bands at 41 k-points) on 4 vCPUs (Intel Xeon).", "Together these used 9.3 vCPU-minutes."]}}